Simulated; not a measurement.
{"formula": "C6H8ClNO3", "space_group": "P2_1/c", "property": "orbital make-up of the electronic states", "method": {"name": "r²SCAN+rVV10, with Löwdin's projections of the states", "program": "our DFT code", "known_error": "In our tests on 61 crystals, our DFT code and VASP agreed within 0.05 eV on a centre and 1 point on a share nine times in ten, but another choice of orbitals often changes a share by 10 to 60% of itself, and typically moves a centre by 0.1 eV, or by 0.3 for an early metal's d and 0.7 for a metal's p."}, "notes": ["Our DFT code projects the states on free atoms' orbitals, made orthogonal by Löwdin's method, and our own script averages over energy, so counts and shares are approximate.", "A shell's centre is the mean energy of the middle 80% of its filled states, over all its element's atoms, and its marks are the means around their 10% and 90% points. Its count includes its share of the bonds, so a formally empty shell has one too.", "Energies are from the valence-band top, and states are counted down to −12 eV. A shell may have gaps between its marks, so its centre is a mean and needn't be a level. Weight in a distant band can pull a mark far out, and the centre too.", "The shares of the highest filled and the lowest empty state are means over any states that are degenerate with them. Those within 0.3 eV can differ, since a flatter band nearby can outweigh that state.", "The rest of the states lies in shells that aren't named, such as most elements' outer s, or in no orbital, as between the atoms.", "The remaining notes are on the crystal's structure and ground state.", "In a crystal of molecules, the gap in r²SCAN+rVV10 was typically 35 to 45% narrower than by G₀W₀ in our tests."], "caution": "Some of these results are doubtful; see the notes after them.", "structure": {"cell": {"a": 6.767, "b": 8.31, "c": 14.349, "beta": 109.99}, "sites": [["C", "4e", 0.0027, 0.1028, 0.1903], ["C", "4e", 0.0594, 0.2034, 0.0459], ["C", "4e", 0.1187, 0.1015, 0.1268], ["C", "4e", 0.1702, 0.704, 0.3288], ["C", "4e", 0.1692, 0.2212, 0.9721], ["C", "4e", 0.2248, 0.6982, 0.9117], ["H", "4e", 0.0473, 0.0264, 0.2552], ["H", "4e", 0.1542, 0.6284, 0.0333], ["H", "4e", 0.2626, 0.7068, 0.2803], ["H", "4e", 0.2538, 0.024, 0.139], ["H", "4e", 0.3571, 0.6163, 0.9315], ["H", "4e", 0.3891, 0.1348, 0.9307], ["H", "4e", 0.4329, 0.1121, 0.7889], ["H", "4e", 0.4912, 0.7248, 0.1551], ["O", "4e", 0.1089, 0.1789, 0.4064], ["O", "4e", 0.3248, 0.1203, 0.9863], ["O", "4e", 0.4921, 0.1597, 0.8553], ["N", "4e", 0.1096, 0.7016, 0.9708], ["Cl", "4e", 0.3836, 0.4887, 0.1487]], "relaxed_in": "r²SCAN+rVV10", "starting_structure": "a measured one from the Crystallography Open Database"}, "values": {"filled_shells": {"C 2p": {"electrons_per_atom": 2.6, "centre_eV": -4.98, "lower_mark_eV": -10.1, "upper_mark_eV": -1.3}, "H 1s": {"electrons_per_atom": 0.6, "centre_eV": -6.05, "lower_mark_eV": -10.1, "upper_mark_eV": -3.2}, "O 2p": {"electrons_per_atom": 4.8, "centre_eV": -3.41, "lower_mark_eV": -7.4, "upper_mark_eV": -0.7}, "N 2p": {"electrons_per_atom": 3.5, "centre_eV": -6.53, "lower_mark_eV": -10.7, "upper_mark_eV": -2.1}, "Cl 3p": {"electrons_per_atom": 5.7, "centre_eV": -0.25, "lower_mark_eV": -1.0, "upper_mark_eV": 0.0}}, "shares_within_0.3_eV_of_the_valence_band_top_percent": {"Cl 3p": 80, "O 2p": 11, "C 2p": 6, "H 1s": 1, "the rest": 1}, "shares_within_0.3_eV_of_the_conduction_band_bottom_percent": {"C 2p": 66, "N 2p": 18, "O 2p": 12, "Cl 3p": 1, "the rest": 3}, "shares_of_the_highest_filled_state_percent": {"Cl 3p": 72, "C 2p": 14, "O 2p": 12, "H 1s": 1, "the rest": 1}, "shares_of_the_lowest_empty_state_percent": {"C 2p": 65, "O 2p": 16, "N 2p": 15, "the rest": 4}}, "ground_state": {"method": "r²SCAN+rVV10", "program": "our DFT code", "energy_above_hull_meV_per_atom": 169, "magnetic_order": "none"}, "notes_on_the_results": {"notes": ["What a shell has below the lowest energy that is counted, as in the 2s bands of N, O and F, is left out, so its count can be short. That limit may run through a band here, so the marks and centres of C 2p, H 1s and N 2p may depend on it.", "The remaining notes are on the crystal's structure and ground state.", "Its volume ends 6% smaller than in the measured structure from which it began. The calculation leaves out thermal and zero-point expansion."]}, "run_times": {"this_property": ["Our DFT code, r²SCAN+rVV10 single point with density of states (76 atoms, 36 k-points, 315-point k-mesh for the density of states): 2.5 min on 16 vCPUs (AMD EPYC)."]}}